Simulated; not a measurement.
{"formula": "Y2MgFe2", "space_group": "Cmmm", "property": "relaxed structure and formation energy", "method": {"name": "r²SCAN", "program": "dft", "known_error": "On magnetic metals in our tests, it missed measured formation enthalpies by 0.08 eV per atom and volumes by 2% on average. Its competing phases and elements may have used any of our builds. Put on one zero, their energies agreed within 0.13 meV per atom in nine of ten, but about one magnetic run in fifty ended in another state."}, "notes": ["A learned potential took the relaxation's first steps, and DFT finished it. No distortion of lower symmetry was looked for, except any that an order of spins or orbitals brings, so the crystal may be unstable against one.", "The hull is built from a list of measured and predicted phases of these elements, in the same method. Most of those were relaxed by a learned potential and then loosely by DFT, which in a few left the potential's cell as it was.", "In our tests the cohesive energies of 22 transition metals missed by 0.4 eV per atom on average, and a compound carries its elements' errors in proportion.", "The states at the Fermi level are averaged over about 0.1 eV.", "The formation energy is relative to hcp Y (ferromagnetic in r²SCAN, unlike the real metal; the moments lower that metal by about 40 meV per Y atom), hcp Mg and ferromagnetic bcc Fe.", "r²SCAN puts the magnetic metals Cr, Fe and Co too low in energy beside many of their compounds, so one that has been made can seem unstable, most of all where that element is among its competing phases. In our tests, the formation energies of CoSb, Co₂P, Zr₂Co, HfCo₂, FeGe, FeSi and Cr₃Si lay about 0.1 to 0.2 eV per atom above measured ones, but those of Pt's alloys with Cr or Fe (CrPt₃, FePt, FePt₃ and Fe₃Pt) lay about as far below.", "r²SCAN can give a metal moments that are too large, or that the real one lacks, and can choose the wrong order."], "structure": {"cell": {"a": 4.069, "b": 14.552, "c": 3.759}, "sites": [["Y", "4i", 0, 0.1377, 0], ["Mg", "2c", 0.5, 0, 0.5], ["Fe", "4j", 0, 0.2947, 0.5]], "relaxed_in": "r²SCAN", "before_relaxation": {"source": "a calculated one from the Alexandria database", "space_group": "Cmmm", "cell": {"a": 3.779, "b": 13.636, "c": 4.167}, "sites": [["Y", "4i", 0, 0.1405, 0], ["Mg", "2c", 0.5, 0, 0.5], ["Fe", "4j", 0, 0.2853, 0.5]]}}, "values": {"formation_energy_eV_per_atom": 0.055, "energy_above_hull_meV_per_atom": 108, "cohesive_energy_eV_per_atom": 3.8, "band_gap_eV": 0.0, "states_at_fermi_level_per_eV_per_atom": 0.78, "unenhanced_sommerfeld_coefficient_mJ_per_K2_per_mol_of_atoms": 1.85, "density_g_per_cm3": 4.68, "volume_Å3_per_atom": 22.26, "magnetic_order": "ferromagnetic", "kind_of_order_is_decided_in_this_method": true, "net_moment_μB_per_formula_unit": 3.99, "dimensions_of_bonding": 3, "is_polar": false, "nearest_neighbours_Å": {"Fe–Fe": 2.41, "Y–Fe": 2.94, "Mg–Fe": 2.99}, "neighbours": {"Y": "6 Fe (4 at 2.94 and 2 at 2.96 Å) and 4 Mg at 3.42 Å", "Mg": "2 Fe at 2.99 Å (180° apart) and 8 Y at 3.42 Å", "Fe": "2 Fe at 2.41 Å (115° apart), 6 Y (4 at 2.94 and 2 at 2.96 Å) and 1 Mg at 2.99 Å"}, "shortest_distances_of_other_pairs_Å": {"Y–Y": 3.76, "Mg–Mg": 3.76}, "lowest_mixture_of_other_formulas": [{"formula": "Y6Fe23", "space_group": "Fm-3m", "share_of_atoms": 0.504, "formation_energy_eV_per_atom": -0.017, "structure_is_from": "the Materials Project"}, {"formula": "YMg", "space_group": "Pm-3m", "share_of_atoms": 0.4, "formation_energy_eV_per_atom": -0.112, "structure_is_from": "the Materials Project"}, {"formula": "Y", "share_of_atoms": 0.096}], "energy_above_that_mixture_meV_per_atom": 108}, "notes_on_the_results": {"notes": ["Another structure of this formula, one built by analogy with a form of Y₂MgNi₂, in space group P4/mbm, lies 6 meV per atom above the crystal."]}, "run_times": {"relaxation_and_ground_state": ["The learned potential PET-OMat, first guess at the structure, which DFT may not use (5 atoms): 8 s on 4 vCPUs (AMD EPYC).", "r²SCAN single point, 15 runs: from 8 s (5 atoms, 448 k-points, light settings) to 41 s (10 atoms, 225 k-points, spin-polarised, light settings) on 4 vCPUs (Intel Xeon), summing to 5.7 min.", "r²SCAN single point, 12 runs (spin-polarised): from 9 s (10 atoms, 240 k-points, light settings) to 22 s (20 atoms, 144 k-points, light settings) on 16 vCPUs, summing to 3.2 min.", "r²SCAN relaxation, 7 runs (spin-polarised): from 11 s (10 atoms, 168 k-points, 4 steps) to 61 s (20 atoms, 84 k-points, 6 steps) on 16 vCPUs, summing to 3.6 min.", "r²SCAN relaxation, 2 runs (5 atoms): 26 s (400 k-points, 4 steps) and 36 s (324 k-points, 9 steps) on 4 vCPUs (Intel Xeon).", "r²SCAN single point with band energies (5 atoms, 792 k-points, bands at 330 k-points, spin-polarised): 26 s on 16 vCPUs (Intel Xeon).", "Together these used 2.4 vCPU-hours."]}}